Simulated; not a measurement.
{"formula": "NaSbF4", "space_group": "P2_1/c", "property": "one free layer's structure and bands, and the energy to peel it off the crystal", "method": {"name": "r²SCAN+rVV10, with HSE06 for the gap that is marked so", "program": "dft", "known_error": "In our tests its exfoliation energies lay within the wide scatter of measurements for three crystals and 35% under the one measurement for a fourth, the gaps of 11 monolayers were on average a fifth narrower than tunnelling spectra give on a substrate (which itself narrows them), and the ionisation energies of three dichalcogenides were within 0.15 eV of the usual values on a substrate, so that with the narrow gaps their affinities came out 0.4 to 0.6 eV too large, while wide-gap BN's ionisation energy was 1.5 eV too small. Those tests were all without HSE06."}, "notes": ["X lies along the layer's a, and Y along its b.", "The layer's other figures leave out spin–orbit coupling.", "The layer was relaxed with about 14 Å of vacuum between its images, keeping its symmetry, and wasn't tested for distortions or unstable vibrations. Its cell is converged to about 0.3% by its stress, with any steps made between relaxations in fixed cells.", "The space group and the ground state are the bulk crystal's, as are the sizes of the errors in the later notes, though their warnings about the method hold for the layer too.", "The remaining notes are on the crystal's structure and ground state.", "The gap of a halide in r²SCAN+rVV10 is typically 25 to 35% too narrow, by our tests."], "caution": "Some of these results are doubtful; see the notes after them.", "structure": {"free_layer": {"layer_group_in_its_standard_setting": "p2_1/b11", "cell": {"a": 5.397, "b": 8.204, "gamma": 90.0}, "columns": ["element", "x", "y", "height_Å"], "atoms": [["Na", 0.2136, 0.1474, -1.057], ["Na", 0.2864, 0.6474, -1.057], ["Na", 0.7136, 0.3526, 1.057], ["Na", 0.7864, 0.8526, 1.057], ["Sb", 0.7208, 0.3385, -2.643], ["Sb", 0.7792, 0.8385, -2.643], ["Sb", 0.2208, 0.1615, 2.643], ["Sb", 0.2792, 0.6615, 2.643], ["F", 0.0209, 0.2001, -3.077], ["F", 0.4791, 0.7001, -3.077], ["F", 0.5777, 0.1186, -2.244], ["F", 0.9223, 0.6186, -2.244], ["F", 0.0537, 0.8961, -1.286], ["F", 0.4463, 0.3961, -1.286], ["F", 0.5998, 0.8368, -0.939], ["F", 0.9002, 0.3368, -0.939], ["F", 0.0998, 0.6632, 0.939], ["F", 0.4002, 0.1632, 0.939], ["F", 0.5537, 0.6039, 1.286], ["F", 0.9463, 0.1039, 1.286], ["F", 0.0777, 0.3814, 2.244], ["F", 0.4223, 0.8813, 2.244], ["F", 0.5209, 0.2999, 3.077], ["F", 0.9791, 0.7999, 3.077]], "relaxed_in": "r²SCAN+rVV10"}, "bulk_crystal": {"cell": {"a": 7.87, "b": 5.316, "c": 8.486, "beta": 97.54}, "sites": [["Na", "4e", 0.1221, 0.2203, 0.1478], ["Sb", "4e", 0.336, 0.7366, 0.3709], ["F", "4e", 0.1221, 0.5653, 0.8488], ["F", "4e", 0.1631, 0.0353, 0.9166], ["F", "4e", 0.2623, 0.5997, 0.157], ["F", "4e", 0.394, 0.0449, 0.2332]], "relaxed_in": "r²SCAN+rVV10", "starting_structure": "a measured one from the Crystallography Open Database"}}, "values": {"exfoliation_energy_meV_per_Å2": 26.7, "exfoliation_energy_meV_per_atom": 50, "exfoliation_energy_without_relaxing_the_layer_meV_per_Å2": 32.4, "layer_band_gap_eV": 5.17, "layer_gap_is_direct": null, "layer_least_direct_gap_eV": 5.18, "layer_least_direct_gap_at": "X", "layer_band_gap_hse06_eV": 5.99, "layer_band_gap_with_spin_orbit_eV": 5.13, "layer_ionisation_energy_eV": 7.19, "layer_electron_affinity_eV": 2.02, "layer_magnetic_order": "none", "layer_thickness_between_outermost_nuclei_Å": 6.15, "layer_strain_when_freed_percent": {"least": -3.3, "greatest": 1.5}, "layer_spacing_in_the_crystal_Å": 7.8, "shortest_contact_between_layers_Å": 2.61}, "ground_state": {"method": "r²SCAN+rVV10", "program": "dft", "energy_above_hull_meV_per_atom": 0, "magnetic_order": "none"}, "notes_on_the_results": {"notes": ["The layer's gap comes out indirect, with its valence top at a point 0.5 of the way from Γ to X and its conduction bottom at X, but by under 0.1 eV, too little for the method to settle.", "In HSE06, by the DFT code, at the same positions and without spin–orbit coupling, the layer's gap is 5.99 eV, direct or nearly so. The crystal's gap in HSE06 is 5.57 eV.", "In the DFT code's r²SCAN+rVV10, the layer's gap is 5.13 eV with spin–orbit coupling and 5.17 eV without.", "The shortest contact between the crystal's layers is Sb–F, which may be partly a chemical bond, unlike those in the van der Waals crystals of our tests.", "The remaining notes are on the crystal's structure and ground state.", "Learned potentials relaxed some other structures of this formula and put them higher, and DFT didn't calculate them, so one may still be lower."]}, "run_times": {"this_property": ["r²SCAN+rVV10 single point, 11 runs (24 atoms): from 11 s to 39 s (both of those: 60 k-points) on 4 vCPUs, summing to 3.5 min.", "r²SCAN+rVV10 single point (24 atoms, 15 k-points, cell with vacuum): 16 s on 16 vCPUs (AMD EPYC).", "r²SCAN+rVV10 relaxation in a fixed cell, 6 runs (24 atoms, 15 k-points, cell with vacuum): from 32 s (6 steps) to 72 s (8 steps) on 4 vCPUs, summing to 4.1 min.", "r²SCAN+rVV10 single point with band energies, 4 runs (24 atoms, cell with vacuum): from 14 s (12 k-points, bands at 26 k-points) to 24 s (15 k-points, bands at 62 k-points) on 16 vCPUs (AMD EPYC), summing to 75 s.", "HSE06 single point with band energies (24 atoms, 8 k-points, bands at 2 k-points, cell with vacuum): 30 s on 32 vCPUs (AMD EPYC).", "HSE06 single point with band energies (24 atoms, 18 k-points, bands at 3 k-points): 30 s on 16 vCPUs (AMD EPYC).", "r²SCAN+rVV10+SOC single point with band energies (24 atoms, 8 k-points, bands at 15 k-points, cell with vacuum): 66 s on 16 vCPUs (AMD EPYC).", "Together these used 96 vCPU-minutes."]}}